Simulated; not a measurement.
{"conductor": "Al3Sc (L12)", "space_group": "Pm-3m (221)", "shape": "a free-standing (110) film with both faces ending in Al", "atoms_in_the_bare_cut's_repeat": "Al8Sc2", "cover_on_the_upper_face": "H", "nominal_thickness_nm_at_r²SCAN's_lattice": 0.72, "series": ["The (110) films of Al3Sc (L12) with both faces ending in Al, with H on the upper face", "Covers on the 0.72 nm (110) film of Al3Sc (L12) with both faces ending in Al"], "about": "The ballistic conductance counts the channels that are open along the current, with the atoms at rest. It's the most that this perfect periodic structure could pass, with ideal contacts, and isn't a resistivity: a real line conducts far less once it's longer than a mean free path, and roughness can scatter its surface's states most.", "method": "Plane-wave PAW DFT in VASP, in r²SCAN, PBEsol and RPBE, at 450 eV, with the datasets H, Al and Sc_sv, about 13 Å of vacuum and no dipole correction. The structure is r²SCAN's, and in PBEsol and RPBE it's scaled evenly to that method's own bulk volume, without being relaxed again. The self-consistent run, which gives the work function, has a Gaussian smearing of 0.06 eV, and k-points that span 60 Å or more. In its fixed potential we took the bands and their slopes at 688 k-points in r²SCAN, on a mesh that is 3 times as fine near the Fermi level. Our own script then continued each level linearly across its cell of that mesh, found the chemical potential at 300 K, and averaged the number of open channels over the electrons' energies. The bulk's values are calculated likewise, along the same direction. The nominal thickness is that of a layer that holds the conductor's atoms at the bulk's mean volume for an atom. The adsorption energy is over the bare film and half of a molecule of H2, at 0 K and with no zero-point energy, so a negative one binds. 1 fΩ m² is 10⁻¹⁵ Ω m², and one quantum is 77.5 µS.", "structure_found_by": "It's a flat cut through the crystal. It keeps r²SCAN's bulk lattice along its plane, in the shortest repeat. PBEsol relaxed all its atoms, both as cut and from a shaken start with no symmetry. The shaken one ended no lower, to within 5 meV, so r²SCAN then relaxed the other. Longer repeats and other packings weren't searched, so it needn't be the lowest form, and a real film might reconstruct or break up. One H atom in each repeat was then set on the upper face at 6 places in turn, and the whole film was shaken and relaxed in PBEsol. Those ended up to 0.21 eV apart, and r²SCAN relaxed the lowest, in any symmetry that it nearly had and that cost it no energy. It did the same for the next that was over 0.02 eV higher, and this is the lower of the two. Other coverages, other orders and starts beneath the face weren't tried. The cover has one atom in each repeat of the bare film, or 4.2 per nm². It's perfectly ordered, so it changes the bands but scatters nothing. Its atoms lie 4.1 Å apart, in rows that are 5.8 Å apart and run at 0° to [001] and 90° to [1-10]. r²SCAN's relaxation has 0.1 eV of smearing, and k-points that span 40 Å or more. With those it also tried a start with parallel moments and one with mixed signs. No moment of 0.1 μB stayed that lowers the cell by 3 meV, so the final runs start with no spin.", "tests": "Our sums gave free electrons' exact conductance within 1% in one, two and three dimensions, but they can miscount at a node or a small gap, usually upwards, unless the mesh there is very fine. Several metals' bulk conductances are within about 1% of those that a second code, our DFT code, gave by another method, and CoSi's and CuAl2's within 3%. A finer mesh moved most tested bulks' by at most about 1%. In seven films, of Cu, Ru, Mo, NiAl, MoP, CoSi and NbAs, a cutoff of 600 eV, 5 Å more vacuum, denser k-points or a finer mesh for the bands moved r²SCAN's conductance by at most 1.1%, its excess energy by 0.4% and its work function by 0.03 eV (0.7%). ", "lab_check": "The conductance hasn't been checked against measurements. The work functions missed our check, on 24 clean faces of ten elements, in films of 1.5 nm or more, against Derry, Kern and Worth's recommended values (as arXiv:1902.07811 quotes them). On average r²SCAN's were 0.28 eV (5.9%) off, PBEsol's 0.20 eV (4.2%) and RPBE's 0.41 eV (8.7%), mostly too low, where our mark was 5%. Their changes between faces were 38 to 43% off, against a mark of 35%, though about 89% had the right sign.", "results": {"r²SCAN": {"ballistic_conductance_along": {"[001]": {"in_quanta_of_2e2_over_h_per_nm_of_width": 6.31, "per_area_of_the_cross_section_per_fOhm_m2": 0.677, "the_bulk's_per_fOhm_m2": 0.581, "over_the_bulk's": 1.17, "over_the_bare_film's": 0.876, "quanta_with_the_chemical_potential_shifted_by_eV": {"-0.2": 5.63, "-0.1": 6.33, "+0.1": 6.29, "+0.2": 6.0}, "conductivity_over_the_bulk's_if_all_states_had_one_lifetime": 0.803}, "[1-10]": {"in_quanta_of_2e2_over_h_per_nm_of_width": 5.14, "per_area_of_the_cross_section_per_fOhm_m2": 0.551, "the_bulk's_per_fOhm_m2": 0.571, "over_the_bulk's": 0.965, "over_the_bare_film's": 0.83, "quanta_with_the_chemical_potential_shifted_by_eV": {"-0.2": 5.78, "-0.1": 5.77, "+0.1": 4.96, "+0.2": 4.91}, "conductivity_over_the_bulk's_if_all_states_had_one_lifetime": 0.683}}, "density_of_states_at_the_chemical_potential_per_eV_and_atom_of_the_conductor": 0.415, "the_bulk's_density_of_states": 0.291, "mean_of_the_two_faces'_work_functions_eV": 4.11, "adsorption_energy_eV_per_atom": -0.32}, "PBEsol": {"lengths_scaled_by": 0.9967, "ballistic_conductance_along": {"[001]": {"in_quanta_of_2e2_over_h_per_nm_of_width": 6.52, "per_area_of_the_cross_section_per_fOhm_m2": 0.702, "the_bulk's_per_fOhm_m2": 0.584, "over_the_bulk's": 1.2, "over_the_bare_film's": 0.872, "quanta_with_the_chemical_potential_shifted_by_eV": {"-0.2": 5.81, "-0.1": 6.43, "+0.1": 6.7, "+0.2": 6.24}, "conductivity_over_the_bulk's_if_all_states_had_one_lifetime": 0.818}, "[1-10]": {"in_quanta_of_2e2_over_h_per_nm_of_width": 5.33, "per_area_of_the_cross_section_per_fOhm_m2": 0.573, "the_bulk's_per_fOhm_m2": 0.576, "over_the_bulk's": 0.994, "over_the_bare_film's": 0.854, "quanta_with_the_chemical_potential_shifted_by_eV": {"-0.2": 5.92, "-0.1": 5.84, "+0.1": 5.31, "+0.2": 5.1}, "conductivity_over_the_bulk's_if_all_states_had_one_lifetime": 0.682}}, "density_of_states_at_the_chemical_potential_per_eV_and_atom_of_the_conductor": 0.463, "the_bulk's_density_of_states": 0.31, "mean_of_the_two_faces'_work_functions_eV": 4.11, "adsorption_energy_eV_per_atom": -0.37}, "RPBE": {"lengths_scaled_by": 1.0122, "ballistic_conductance_along": {"[001]": {"in_quanta_of_2e2_over_h_per_nm_of_width": 6.59, "per_area_of_the_cross_section_per_fOhm_m2": 0.698, "the_bulk's_per_fOhm_m2": 0.574, "over_the_bulk's": 1.22, "over_the_bare_film's": 0.919, "quanta_with_the_chemical_potential_shifted_by_eV": {"-0.2": 5.57, "-0.1": 6.15, "+0.1": 6.87, "+0.2": 6.46}, "conductivity_over_the_bulk's_if_all_states_had_one_lifetime": 0.827}, "[1-10]": {"in_quanta_of_2e2_over_h_per_nm_of_width": 5.52, "per_area_of_the_cross_section_per_fOhm_m2": 0.585, "the_bulk's_per_fOhm_m2": 0.562, "over_the_bulk's": 1.04, "over_the_bare_film's": 0.876, "quanta_with_the_chemical_potential_shifted_by_eV": {"-0.2": 5.82, "-0.1": 5.83, "+0.1": 5.59, "+0.2": 5.4}, "conductivity_over_the_bulk's_if_all_states_had_one_lifetime": 0.727}}, "density_of_states_at_the_chemical_potential_per_eV_and_atom_of_the_conductor": 0.507, "the_bulk's_density_of_states": 0.328, "mean_of_the_two_faces'_work_functions_eV": 3.99, "adsorption_energy_eV_per_atom": -0.19}}, "agreement_on_the_conductance_per_area": {"[001]": {"range_across_methods_as_percent_of_their_mean": 4, "it_is": "above the bulk's in every method"}, "[1-10]": {"range_across_methods_as_percent_of_their_mean": 6, "it_is": "above the bulk's in some methods, and below it in others"}}, "inside_the_film": {"about": "In r²SCAN. The shares of the conductance along [001] weigh each state by its projections on the atoms' spheres, which favour d orbitals.", "layers": 5, "spacings_of_the_top_layers_in_the_bulk_and_here_A": [[1.445, 1.389], [1.445, 1.495], [1.445, 1.515]], "the_cover": {"atoms_per_nm2": 4.2, "height_over_the_conductor's_highest_atom_A": 1.16, "bonds_within_1.25_times_its_shortest_A": {"Al": [1.8, 1.8]}, "percent_of_the_conductance": 0.4}, "percent_of_the_conductance_by_layer_from_the_top": [["Al2", 8.7], ["AlSc", 36.9], ["Al2", 7.7], ["AlSc", 33.2], ["Al2", 13.0]]}, "structure_in_r²SCAN": {"repeat_A": [[4.0866, 0.0, 0.0], [0.0, 5.7793, 0.0]], "currents'_directions": {"[001]": [1.0, 0.0, 0.0], "[1-10]": [0.0, 1.0, 0.0]}, "atoms_A": [["Al", 1.925, 1.388, 7.44], ["Al", 1.925, -1.383, 7.44], ["Al", 3.969, 0.002, 8.629], ["Sc", 3.969, 2.892, 8.89], ["Al", 1.925, -1.437, 10.274], ["Al", 1.925, 1.442, 10.274], ["Al", 3.969, 2.892, 11.819], ["Sc", 3.969, 0.002, 11.719], ["Al", 1.925, 1.514, 13.158], ["Al", 1.925, -1.509, 13.158], ["H", 1.925, 2.892, 14.316]]}, "run_times": ["r²SCAN relaxation of a bulk crystal, in VASP, 3 runs (1 to 4 atoms): 12 to 28 s each on 16 vCPUs (AMD EPYC).", "r²SCAN bands of a bulk crystal, in VASP (4 atoms): 249 s on 32 vCPUs (Intel Xeon).", "PBEsol relaxation of a bulk crystal, in VASP, 4 runs (1 to 4 atoms): 6 to 19 s each on 16 vCPUs (AMD EPYC).", "PBEsol bands of a bulk crystal, in VASP (4 atoms): 132 s on 32 vCPUs (AMD EPYC).", "RPBE relaxation of a bulk crystal, in VASP, 4 runs (1 to 4 atoms): 6 to 17 s each on 16 vCPUs (AMD EPYC).", "RPBE bands of a bulk crystal, in VASP (4 atoms): 50 s on 32 vCPUs (AMD EPYC).", "PBEsol relaxation of a film, in VASP, 10 runs (10 to 11 atoms): 38 to 798 s each on 16 vCPUs (AMD EPYC, Intel Xeon).", "r²SCAN relaxation of a film, in VASP, 3 runs (10 to 11 atoms): 241 to 694 s each on 16 vCPUs (AMD EPYC, Intel Xeon).", "r²SCAN single point of a film, in VASP, 7 runs (10 to 11 atoms): 220 to 1,196 s each on 16 vCPUs (AMD EPYC, Intel Xeon).", "r²SCAN bands of a film, in VASP, 2 runs (10 to 11 atoms): 2,721 to 4,202 s each on 16 vCPUs (AMD EPYC).", "r²SCAN single point of a bulk crystal, in VASP, 2 runs (1 to 4 atoms): 20 to 176 s each on 16 vCPUs (AMD EPYC, Intel Xeon).", "PBEsol bands of a film, in VASP, 2 runs (10 to 11 atoms): 1,342 to 2,373 s each on 16 vCPUs (AMD EPYC, Intel Xeon).", "PBEsol single point of a bulk crystal, in VASP, 2 runs (1 to 4 atoms): 5 to 38 s each on 16 vCPUs (AMD EPYC, Intel Xeon).", "RPBE bands of a film, in VASP, 2 runs (10 to 11 atoms): 1,921 s each on 16 vCPUs (AMD EPYC).", "RPBE single point of a bulk crystal, in VASP, 2 runs (1 to 4 atoms): 37 to 131 s each on 16 vCPUs (AMD EPYC).", "PBEsol relaxation of a film, in VASP, which ended unfinished (11 atoms): 941 s on 16 vCPUs (Intel Xeon).", "r²SCAN relaxation of a molecule, in VASP, 2 runs (2 atoms): 26 to 31 s each on 16 vCPUs (AMD EPYC).", "r²SCAN single point of a molecule, in VASP (2 atoms): 12 s on 16 vCPUs (AMD EPYC).", "PBEsol single point of a film, in VASP (10 atoms): 132 s on 16 vCPUs (AMD EPYC).", "PBEsol relaxation of a molecule, in VASP, 2 runs (2 atoms): 6 to 11 s each on 16 vCPUs (AMD EPYC, Intel Xeon).", "PBEsol single point of a molecule, in VASP (2 atoms): 7 s on 16 vCPUs (AMD EPYC).", "RPBE single point of a film, in VASP (10 atoms): 120 s on 16 vCPUs (AMD EPYC).", "RPBE relaxation of a molecule, in VASP, 2 runs (2 atoms): 6 to 25 s each on 16 vCPUs (AMD EPYC).", "RPBE single point of a molecule, in VASP (2 atoms): 8 s on 16 vCPUs (AMD EPYC)."]}